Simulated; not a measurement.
{"formula": "Ag7PbP3S12", "space_group": "P2_1/c", "property": "relaxed structure and ground state", "method": {"name": "optB86b-vdW", "program": "VASP 6.6.1", "in_general": "The crystal is relaxed with density functional theory in VASP, a plane-wave PAW code, using optB86b-vdW, a nonlocal van der Waals functional, with spin. DFT starts from a learned potential's guess (PET-MAD or PET-OMat) where that lies near the starting structure, and from the starting structure too where the guess goes far. A few collinear magnetic orders are tried wherever a moment survives, and the relaxation keeps the starting symmetry unless such an order lowers it. All this is at 0 K, for perfectly ordered crystals, without zero-point energy, spin–orbit coupling or a Hubbard U. VASP gives the energies, forces and stresses, and our own optimiser moves the atoms and the cell, with the stress corrected for the finite cutoff.", "caveats": ["Spin–orbit coupling, which is left out, may narrow this gap. In our tests on 186 insulators with lead, pooled over methods from PBE and r²SCAN to hybrids and G₀W₀, it took 0.3 eV off the gap in the median, and up to 1.4."]}, "values": {"volume_Å3_per_atom": 21.31, "density_g_per_cm3": 4.88, "formation_energy_eV_per_atom": -0.229, "band_gap_eV": 1.59, "least_direct_gap_eV": 1.59, "magnetic_order": "none"}, "structure": {"cell": {"a": 10.806, "b": 9.769, "c": 21.224, "beta": 118.94}, "sites": [["Ag", "4e", 0.0182, 0.1095, 0.4265], ["Ag", "4e", 0.0393, 0.6072, 0.5625], ["Ag", "4e", 0.3278, 0.1165, 0.2448], ["Ag", "4e", 0.3318, 0.7125, 0.082], ["Ag", "4e", 0.3535, 0.648, 0.9153], ["Ag", "4e", 0.3782, 0.5139, 0.5291], ["Ag", "4e", 0.3888, 0.098, 0.7585], ["Pb", "4e", 0.064, 0.5272, 0.2817], ["P", "4e", 0.0252, 0.7465, 0.4153], ["P", "4e", 0.3119, 0.7438, 0.7301], ["P", "4e", 0.3349, 0.2465, 0.4061], ["S", "4e", 0.0881, 0.2453, 0.6959], ["S", "4e", 0.1163, 0.2506, 0.0463], ["S", "4e", 0.1181, 0.2337, 0.3508], ["S", "4e", 0.1371, 0.5599, 0.4332], ["S", "4e", 0.1766, 0.6007, 0.9594], ["S", "4e", 0.1934, 0.7087, 0.7812], ["S", "4e", 0.2425, 0.5812, 0.1658], ["S", "4e", 0.2856, 0.5828, 0.6588], ["S", "4e", 0.3808, 0.0634, 0.8734], ["S", "4e", 0.4045, 0.2507, 0.0152], ["S", "4e", 0.4311, 0.09, 0.3792], ["S", "4e", 0.4795, 0.2463, 0.1934]], "relaxed_in": "optB86b-vdW", "starting_structure": "a measured one from the Crystallography Open Database", "before_relaxation": {"space_group": "P2_1/c", "cell": {"a": 10.74, "b": 9.899, "c": 21.078, "beta": 118.68}, "sites": [["Ag", "4e", 0.0198, 0.1054, 0.4298], ["Ag", "4e", 0.0321, 0.6089, 0.5712], ["Ag", "4e", 0.3215, 0.1099, 0.2414], ["Ag", "4e", 0.3365, 0.6953, 0.0858], ["Ag", "4e", 0.3581, 0.6426, 0.9187], ["Ag", "4e", 0.3824, 0.5097, 0.5307], ["Ag", "4e", 0.3886, 0.1053, 0.7566], ["Pb", "4e", 0.0662, 0.5434, 0.2809], ["P", "4e", 0.0272, 0.7434, 0.417], ["P", "4e", 0.3133, 0.7493, 0.732], ["P", "4e", 0.3305, 0.2486, 0.4052], ["S", "4e", 0.0863, 0.2434, 0.6935], ["S", "4e", 0.1126, 0.2418, 0.0444], ["S", "4e", 0.115, 0.2376, 0.3516], ["S", "4e", 0.1424, 0.567, 0.4332], ["S", "4e", 0.173, 0.6031, 0.9599], ["S", "4e", 0.1973, 0.7095, 0.7837], ["S", "4e", 0.2389, 0.5788, 0.1696], ["S", "4e", 0.286, 0.5947, 0.66], ["S", "4e", 0.3788, 0.0693, 0.8726], ["S", "4e", 0.4021, 0.2494, 0.0137], ["S", "4e", 0.4211, 0.092, 0.3771], ["S", "4e", 0.4795, 0.2376, 0.1927]]}}, "measured": ["The calculation began from the structure of COD 4344998 (Fan et al., Inorganic Chemistry, 2017, doi:10.1021/acs.inorgchem.6b02667)."], "notes_on_the_results": {"notes": ["Relaxed Ag₇PbP₃S₁₂: space group P2_1/c, 92 atoms in the primitive cell, 21.31 Å³ per atom, 4.88 g/cm³", "Neighbours: Ag1 and Ag3 have 4 S at 2.52 to 2.69 Å and 1 Ag at 2.85 to 2.87 Å [AgS₄, with angles of 90 to 125°]. Ag2 has 3 S (1 at 2.46, 1 at 2.52 and 1 at 2.54 Å) and 2 Ag at 2.87 and 3.16 Å [AgS₃, flat, with angles of 102, 116 and 142°]. Ag4 has 4 S at 2.56 to 2.77 Å and 1 Ag at 3.03 Å [AgS₄, with angles of 75, 101, 126 and 134°]. Ag5 has 4 S at 2.50 to 2.71 Å [AgS₄, with angles of 91 to 128°]. Ag6 has 3 S (1 at 2.45, 1 at 2.47 and 1 at 2.63 Å) and 1 Ag at 3.03 Å [AgS₃, flat, with angles of 99, 102 and 158°]. Ag7 has 5 S (3 at 2.51 to 2.55 and 2 at 3.08 to 3.20 Å) and 1 Ag at 2.85 Å [1 more S at 3.60 Å]. Pb has 8 S at 2.93 to 3.35 Å [1 more S at 3.83 Å]. P1, P2 and P3 have 4 S at 2.05 to 2.12 Å. S1 has 1 P at 2.07 Å, 2 Ag at 2.65 and 3.20 Å and 2 Pb at 2.94 and 3.31 Å. S2, S10 and S12 have 1 P at 2.05 to 2.06 Å and 2 Ag at 2.50 to 2.69 Å. S3 has 1 P at 2.05 Å, 1 Ag at 2.63 Å (P–S–Ag 112°) and 2 Pb at 3.14 and 3.24 Å. S4 and S9 have 1 P at 2.12 Å, 2 Ag at 2.45 to 2.54 Å and 1 Pb at 2.93 to 3.14 Å. S5, S7 and S11 have 1 P at 2.07 to 2.09 Å and 3 Ag at 2.52 to 2.72 Å. S6 has 1 P at 2.07 Å, 1 Ag at 2.58 Å (P–S–Ag 111°) and 2 Pb at 2.94 and 3.35 Å. S8 has 1 P at 2.10 Å and 4 Ag at 2.46 to 3.08 Å. The shortest Ag–P distance is 3.28 Å, Pb–P 3.73 Å and Ag–Pb 3.97 Å.", "DFT ends in this structure both from the starting structure and from a learned potential's guess.", "Formation energy: −0.229 eV per atom, from fcc Ag (space group Fm-3m), fcc Pb (space group Fm-3m), black P (space group Cmce; measured enthalpies usually start from red P or else from white P, which lies higher) and orthorhombic S₈ (space group Fddd).", "Magnetism: no moments survive from a start with parallel spins.", "Band gap (optB86b-vdW): 1.59 eV, direct, at the zone-boundary point k = (0.5, 0, 0). Spin–orbit coupling, which is left out, may narrow this gap. In our tests on 186 insulators with lead, pooled over methods from PBE and r²SCAN to hybrids and G₀W₀, it took 0.3 eV off the gap in the median, and up to 1.4. Here k is in the reciprocal axes of the conventional cell."]}, "run_times": {"this_calculation": ["The learned potential PET-MAD, first guess at the structure, which DFT may not use (92 atoms): 18 s on 4 vCPUs (Intel Xeon).", "VASP, optB86b-vdW single point, 3 runs (92 atoms): from 32 min (4 k-points, spin-polarised, light settings) to 46 min (12 k-points) on 32 vCPUs, summing to 1.9 h.", "The learned potential PET-OMat, finite-difference Hessian to precondition DFT's relaxation, 2 runs (92 atoms): 29 to 30 s each on 4 vCPUs (Intel Xeon).", "VASP, optB86b-vdW relaxation, 2 runs (92 atoms, 4 k-points, 6 steps): 1.8 to 2.3 h each on 32 vCPUs.", "VASP, optB86b-vdW single point with band energies (92 atoms, 8 k-points, bands at 62 k-points): 4.8 h on 32 vCPUs (Intel Xeon).", "Together these used 344 vCPU-hours."]}}